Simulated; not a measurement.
{"formula": "MgFeCoP2", "space_group": "I-4m2", "property": "relaxed structure and formation energy", "method": {"name": "r²SCAN", "program": "dft", "known_error": "On compounds other than oxides and halides in our tests, it missed measured formation enthalpies by 0.06 eV per atom and volumes by 1.6% on average. Its competing phases and elements may have used any of our builds. Put on one zero, their energies agreed within 0.13 meV per atom in nine of ten, but about one magnetic run in fifty ended in another state."}, "notes": ["A learned potential took the relaxation's first steps, and DFT finished it. No distortion of lower symmetry was looked for, except any that an order of spins or orbitals brings, so the crystal may be unstable against one.", "The hull is built from a list of measured and predicted phases of these elements, in the same method. Most of those were relaxed by a learned potential and then loosely by DFT, which in a few left the potential's cell as it was.", "In our tests the cohesive energies of 22 transition metals missed by 0.4 eV per atom on average, and a compound carries its elements' errors in proportion.", "The states at the Fermi level are averaged over about 0.1 eV.", "Our list of phases has no other structure of this formula, so none was compared.", "r²SCAN puts the magnetic metals Cr, Fe and Co too low in energy beside many of their compounds, so one that has been made can seem unstable, most of all where that element is among its competing phases. In our tests, the formation energies of CoSb, Co₂P, Zr₂Co, HfCo₂, FeGe, FeSi and Cr₃Si lay about 0.1 to 0.2 eV per atom above measured ones, but those of Pt's alloys with Cr or Fe (CrPt₃, FePt, FePt₃ and Fe₃Pt) lay about as far below."], "structure": {"cell": {"a": 3.722, "c": 9.061}, "sites": [["Mg", "2a", 0, 0, 0], ["Fe", "2c", 0, 0.5, 0.25], ["Co", "2d", 0, 0.5, 0.75], ["P", "4e", 0, 0, 0.3763]], "relaxed_in": "r²SCAN", "before_relaxation": {"source": "a calculated one from the Alexandria database", "space_group": "I-4m2", "cell": {"a": 3.766, "c": 9.077}, "sites": [["Mg", "2a", 0, 0, 0], ["Fe", "2c", 0, 0.5, 0.25], ["Co", "2d", 0, 0.5, 0.75], ["P", "4e", 0, 0, 0.3764]]}}, "values": {"formation_energy_eV_per_atom": -0.518, "energy_above_hull_meV_per_atom": 59, "cohesive_energy_eV_per_atom": 4.09, "band_gap_eV": 0.0, "states_at_fermi_level_per_eV_per_atom": 0.3, "unenhanced_sommerfeld_coefficient_mJ_per_K2_per_mol_of_atoms": 0.7, "density_g_per_cm3": 5.32, "volume_Å3_per_atom": 12.55, "magnetic_order": "none", "dimensions_of_bonding": 3, "is_polar": false, "nearest_neighbours_Å": {"Co–P": 2.18, "Fe–P": 2.18, "Mg–P": 2.86}, "neighbours": {"Mg": "8 P at 2.86 Å [2 more P at 3.41 Å]", "Fe": "4 P at 2.18 Å and 4 Co at 2.63 Å [FeP₄ tetrahedron, angles 106 to 117°]", "Co": "4 P at 2.18 Å and 4 Fe at 2.63 Å [CoP₄ tetrahedron, angles 106 to 117°]", "P": "2 Fe at 2.18 Å, 2 Co at 2.18 Å, 1 P at 2.24 Å and 4 Mg at 2.86 Å"}, "shortest_distances_of_other_pairs_Å": {"Mg–Fe": 2.93, "Mg–Co": 2.93, "Mg–Mg": 3.72, "Fe–Fe": 3.72, "Co–Co": 3.72}, "lowest_mixture_of_other_formulas": [{"formula": "Mg3P2", "space_group": "Ia-3", "share_of_atoms": 0.3, "formation_energy_eV_per_atom": -0.824, "structure_is_from": "the Materials Project"}, {"formula": "FeP", "space_group": "Pnma", "share_of_atoms": 0.24, "formation_energy_eV_per_atom": -0.45, "structure_is_from": "the Materials Project"}, {"formula": "FeCoP", "space_group": "Pnma", "share_of_atoms": 0.24, "formation_energy_eV_per_atom": -0.432, "structure_is_from": "the Materials Project"}, {"formula": "MgCo6P4", "space_group": "P-6m2", "share_of_atoms": 0.22, "formation_energy_eV_per_atom": -0.538, "structure_is_from": "the Materials Project"}], "energy_above_that_mixture_meV_per_atom": 59}, "notes_on_the_results": {"notes": ["Through its 8 P, Mg shares faces with 4 Mg, edges with 4 Mg, 4 Fe and 4 Co, and corners with 8 Fe and 8 Co. Through its 4 P, Fe shares edges with 4 Mg and 4 Co, and corners with 8 Mg and 4 Fe (Fe–P–Fe 117°). Through its 4 P, Co shares edges with 4 Mg and 4 Fe, and corners with 8 Mg and 4 Co (Co–P–Co 117°).", "The formation energy is relative to hcp Mg, ferromagnetic bcc Fe, ferromagnetic fcc Co (lower in r²SCAN than its usual form) and black P (measured enthalpies usually start from red P or else from white P, which lies higher).", "No lower state came from starting with parallel or opposed spins."]}, "run_times": {"relaxation_and_ground_state": ["The learned potential PET-OMat, first guess at the structure, which DFT may not use (5 atoms): 11 s on 4 vCPUs (AMD EPYC).", "r²SCAN single point, 10 runs: from 6 s (5 atoms, 512 k-points, light settings) to 35 s (10 atoms, 256 k-points, spin-polarised, light settings) on 4 vCPUs (AMD EPYC), summing to 2.3 min.", "r²SCAN single point, 2 runs (10 atoms, 256 k-points, spin-polarised, light settings): 10 to 17 s each on 16 vCPUs (AMD EPYC).", "r²SCAN relaxation, 3 runs (5 atoms): from 13 s (600 k-points, 6 steps) to 28 s (512 k-points, spin-polarised, 8 steps) on 4 vCPUs (AMD EPYC), summing to 68 s.", "r²SCAN relaxation, 2 runs (10 atoms, 256 k-points, spin-polarised, 9 steps): 24 to 28 s each on 16 vCPUs (AMD EPYC).", "r²SCAN single point (5 atoms, 512 k-points, spin-polarised, light settings): 41 s on 4 vCPUs (AMD EPYC).", "r²SCAN single point with band energies (5 atoms, 864 k-points, bands at 336 k-points): 15 s on 4 vCPUs (AMD EPYC).", "Together these used 39 vCPU-minutes."]}}